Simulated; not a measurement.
{"material": "amorphous La₀.₇Al₀.₃O₁.₅ on Ge", "family": "amorphous insulators on silicon, germanium and other cubic channels", "design": {"channel": "Ge", "host": "La", "guest": "Al", "share": 0.3, "nitrogen": 0}, "what": "one cell of amorphous La₀.₇Al₀.₃O₁.₅", "formula": "Al12La28O60", "method": "Quenched from the melt with the learned potential PET-MAD, which also gave the vibrations, and relaxed with its cell in r²SCAN (our DFT code). The gap with vibrations is from one snapshot, so its difference from the gap at rest is noisy. A gap is at Γ. It passes over one filled level for every 20 anions, and up to as many empty ones that are spread over fewer than ten atoms. The optical permittivity is from r²SCAN in VASP.", "check_against_measurements": {"summary": "This method failed its check, against internal photoemission from one group on 12 channels and photoemission from seven groups on silicon. Between channels, a change in the insulator's conduction edge over the channel's valence edge was 0.68 eV off (root mean square), where 0.5 was allowed and predicting no change gives 0.70. A change of insulator was 0.69 eV off for electrons, against 0.64, and 0.87 for holes, against 0.92. Without silica, both were about twice as far off as predicting no change. Against internal photoemission, the conduction edges of insulators other than silica lay 0.5 eV too low on silicon, on average, and 0.5 eV too high on germanium. Barriers for holes were 0.7 eV too high on average, and Al₂O₃'s and HfO₂'s on silicon 0.9 to 2.3 eV too high. Nine of the alloy channels weren't compared, SiGe among them. The channel's gap, which the barrier for electrons subtracts, is unchecked, as are the density, the permittivity and the bonds.", "properties": {}}, "caveats": ["By our own rule, a cell is partly crystallised if its cations' strongest Bragg peak is over half a perfect crystal's. Glassy ones have 0.15 to 0.4 of it, and some lie between.", "The hybrid's gaps of these glasses can miss those of real films by about 2 eV either way. Silica's is 9.9 eV against a measured 8.9 (Afanas'ev and Stesmans, 2000)."], "quench_ps": 13.8, "partly_crystallised": false, "density_g_cm3": 5.344, "optical_permittivity_zz": 3.761, "gap_ev": {"r2scan": 4.074, "hse06": 5.131, "dielectric_dependent_pbe0": 6.011, "dielectric_dependent_pbe0_with_vibrations": 5.779}, "cations": {"Al": {"anions_around": 4.0, "median_bond_angstrom": 1.765}, "La": {"anions_around": 6.5, "median_bond_angstrom": 2.48}}, "largest_force_left_ev_angstrom": 0.048, "structure_from_learned_potential": {"lattice_angstrom": [[11.682, 0.0, 0.0], [0.0, 11.682, 0.0], [0.0, 0.0, 11.682]], "sites_fractional": [["O", 0.2015, 0.0318, 0.2938], ["Al", 0.6042, 0.9926, 0.2933], ["La", 0.4465, 0.9212, 0.7754], ["Al", 0.711, 0.1973, 0.4139], ["O", 0.7239, 0.1175, 0.8113], ["O", 0.4112, 0.7089, 0.0882], ["O", 0.2795, 0.2783, 0.623], ["Al", 0.0676, 0.4444, 0.267], ["Al", 0.7199, 0.0741, 0.954], ["La", 0.39, 0.4403, 0.7402], ["O", 0.9018, 0.9144, 0.3852], ["O", 0.9505, 0.4761, 0.1783], ["La", 0.315, 0.9652, 0.4614], ["La", 0.9034, 0.3742, 0.4538], ["O", 0.3338, 0.7358, 0.842], ["O", 0.1396, 0.8212, 0.5254], ["O", 0.9627, 0.9309, 0.8687], ["O", 0.5865, 0.3762, 0.8058], ["La", 0.529, 0.3578, 0.2926], ["O", 0.8541, 0.1864, 0.3724], ["La", 0.7512, 0.5538, 0.2513], ["Al", 0.8557, 0.87, 0.2475], ["O", 0.7238, 0.6051, 0.744], ["O", 0.3962, 0.8367, 0.5912], ["O", 0.4039, 0.3317, 0.1412], ["La", 0.5154, 0.7346, 0.4657], ["O", 0.2387, 0.9409, 0.8027], ["La", 0.2575, 0.6993, 0.6299], ["O", 0.9015, 0.3795, 0.9018], ["La", 0.0156, 0.086, 0.4032], ["O", 0.4929, 0.9666, 0.1941], ["O", 0.6352, 0.8248, 0.6899], ["La", 0.7602, 0.9473, 0.5472], ["O", 0.1634, 0.8235, 0.0115], ["O", 0.7176, 0.9196, 0.221], ["O", 0.3498, 0.2808, 0.3907], ["O", 0.0493, 0.5158, 0.4016], ["La", 0.277, 0.8843, 0.1614], ["O", 0.4418, 0.113, 0.8272], ["O", 0.5638, 0.7013, 0.8877], ["O", 0.2121, 0.4589, 0.2328], ["La", 0.2542, 0.4371, 0.0277], ["La", 0.0619, 0.9379, 0.6813], ["O", 0.924, 0.0598, 0.5973], ["La", 0.246, 0.2146, 0.2194], ["O", 0.0927, 0.1643, 0.759], ["Al", 0.2007, 0.8073, 0.8701], ["O", 0.8214, 0.3636, 0.637], ["O", 0.1986, 0.5089, 0.6771], ["Al", 0.4237, 0.668, 0.9431], ["O", 0.6012, 0.9104, 0.4213], ["O", 0.8068, 0.5689, 0.4588], ["La", 0.0272, 0.5368, 0.8057], ["O", 0.8963, 0.8103, 0.6205], ["O", 0.0618, 0.2938, 0.2971], ["O", 0.1161, 0.556, 0.9672], ["O", 0.3271, 0.3174, 0.8843], ["O", 0.9421, 0.9004, 0.1264], ["O", 0.6613, 0.398, 0.1056], ["La", 0.6679, 0.475, 0.5872], ["O", 0.7514, 0.9235, 0.9654], ["O", 0.8967, 0.6429, 0.9097], ["O", 0.1637, 0.7226, 0.2262], ["O", 0.1058, 0.7367, 0.7732], ["O", 0.5055, 0.6097, 0.6498], ["La", 0.6077, 0.8062, 0.08], ["La", 0.5753, 0.1906, 0.6992], ["La", 0.5224, 0.3049, 0.9834], ["La", 0.0215, 0.6956, 0.092], ["O", 0.5987, 0.1195, 0.0299], ["Al", 0.3929, 0.2387, 0.5283], ["La", 0.733, 0.5152, 0.9325], ["O", 0.3208, 0.5894, 0.4673], ["Al", 0.1499, 0.2009, 0.626], ["O", 0.6974, 0.1383, 0.5514], ["Al", 0.4754, 0.0364, 0.0597], ["O", 0.4768, 0.9163, 0.9712], ["O", 0.8797, 0.7197, 0.2632], ["Al", 0.5968, 0.6865, 0.7408], ["La", 0.2118, 0.4283, 0.4863], ["O", 0.6959, 0.3505, 0.4072], ["La", 0.3319, 0.6236, 0.2685], ["O", 0.052, 0.29, 0.5563], ["O", 0.6096, 0.1424, 0.3185], ["O", 0.3758, 0.8056, 0.3412], ["O", 0.335, 0.0896, 0.0724], ["O", 0.433, 0.1005, 0.5623], ["O", 0.8599, 0.1137, 0.0089], ["La", 0.97, 0.716, 0.4479], ["O", 0.4124, 0.5199, 0.9306], ["O", 0.5506, 0.5633, 0.3266], ["O", 0.4953, 0.3422, 0.5746], ["La", 0.8911, 0.2098, 0.7343], ["La", 0.8253, 0.792, 0.8058], ["Al", 0.9012, 0.9665, 0.9997], ["O", 0.7192, 0.6444, 0.084], ["La", 0.2456, 0.1379, 0.8928], ["O", 0.135, 0.2623, 0.0454], ["O", 0.1651, 0.0739, 0.5474], ["La", 0.9417, 0.294, 0.0705]]}, "structure_after_r2scan": {"lattice_angstrom": [[11.804, -0.267, 0.166], [-0.267, 11.742, -0.386], [0.166, -0.386, 11.618]], "sites_fractional": [["O", 0.2081, 0.0356, 0.2917], ["Al", 0.6069, 0.9853, 0.2989], ["La", 0.4414, 0.9102, 0.7857], ["Al", 0.7236, 0.1996, 0.4126], ["O", 0.7235, 0.1039, 0.7952], ["O", 0.3989, 0.7062, 0.0879], ["O", 0.2829, 0.2845, 0.618], ["Al", 0.0732, 0.4463, 0.2769], ["Al", 0.7235, 0.0618, 0.9368], ["La", 0.3955, 0.4401, 0.7386], ["O", 0.8959, 0.9174, 0.3821], ["O", 0.948, 0.4553, 0.2011], ["La", 0.3076, 0.9618, 0.4649], ["La", 0.9121, 0.3832, 0.4581], ["O", 0.3073, 0.7412, 0.8384], ["O", 0.1377, 0.8278, 0.5252], ["O", 0.9733, 0.9278, 0.8727], ["O", 0.5872, 0.3661, 0.819], ["La", 0.54, 0.3573, 0.2928], ["O", 0.8675, 0.1943, 0.3719], ["La", 0.7513, 0.5528, 0.2456], ["Al", 0.8497, 0.8664, 0.244], ["O", 0.7137, 0.6139, 0.7598], ["O", 0.3857, 0.8376, 0.5971], ["O", 0.4097, 0.3554, 0.1458], ["La", 0.5145, 0.738, 0.4783], ["O", 0.2259, 0.9412, 0.8005], ["La", 0.2413, 0.7005, 0.628], ["O", 0.899, 0.3635, 0.895], ["La", 0.0183, 0.0871, 0.4021], ["O", 0.4955, 0.9664, 0.1991], ["O", 0.6274, 0.8203, 0.6714], ["La", 0.7598, 0.9504, 0.5577], ["O", 0.154, 0.8258, 0.0141], ["O", 0.7113, 0.9032, 0.2189], ["O", 0.3595, 0.2891, 0.3885], ["O", 0.0605, 0.5284, 0.4131], ["La", 0.2814, 0.8783, 0.1603], ["O", 0.4419, 0.1042, 0.8218], ["O", 0.5336, 0.7315, 0.8758], ["O", 0.212, 0.4617, 0.2294], ["La", 0.2615, 0.4387, 0.0271], ["La", 0.0583, 0.9518, 0.6794], ["O", 0.9278, 0.064, 0.5948], ["La", 0.2516, 0.2211, 0.2211], ["O", 0.096, 0.1711, 0.7671], ["Al", 0.1777, 0.8143, 0.8673], ["O", 0.8297, 0.3926, 0.646], ["O", 0.2053, 0.5091, 0.6806], ["Al", 0.3988, 0.6848, 0.9356], ["O", 0.6075, 0.9112, 0.4274], ["O", 0.8167, 0.5732, 0.4544], ["La", 0.0343, 0.5142, 0.8055], ["O", 0.8961, 0.8155, 0.6145], ["O", 0.0835, 0.305, 0.3284], ["O", 0.1066, 0.5313, 0.9777], ["O", 0.3361, 0.312, 0.8847], ["O", 0.9336, 0.9014, 0.1228], ["O", 0.6667, 0.3908, 0.106], ["La", 0.6738, 0.4833, 0.5788], ["O", 0.7525, 0.9127, 0.9504], ["O", 0.9015, 0.6224, 0.9119], ["O", 0.1654, 0.7193, 0.2236], ["O", 0.0822, 0.731, 0.7737], ["O", 0.5113, 0.6035, 0.647], ["La", 0.6028, 0.8007, 0.0705], ["La", 0.5713, 0.1868, 0.6927], ["La", 0.516, 0.2822, 0.9876], ["La", 0.0241, 0.6921, 0.0896], ["O", 0.6024, 0.1008, 0.0175], ["Al", 0.3969, 0.243, 0.5221], ["La", 0.7327, 0.4969, 0.9259], ["O", 0.3232, 0.5921, 0.4681], ["Al", 0.1492, 0.2113, 0.6334], ["O", 0.7145, 0.1532, 0.5544], ["Al", 0.4775, 0.0329, 0.0693], ["O", 0.4333, 0.9104, 0.9881], ["O", 0.8795, 0.7189, 0.2522], ["Al", 0.5945, 0.6931, 0.7408], ["La", 0.2148, 0.4243, 0.4858], ["O", 0.7074, 0.3507, 0.4073], ["La", 0.3308, 0.6263, 0.2709], ["O", 0.0495, 0.3005, 0.5801], ["O", 0.624, 0.1348, 0.3208], ["O", 0.3794, 0.8073, 0.3433], ["O", 0.3629, 0.1223, 0.0745], ["O", 0.4328, 0.1069, 0.5462], ["O", 0.8558, 0.1089, 0.0036], ["La", 0.9703, 0.7219, 0.4394], ["O", 0.3914, 0.538, 0.9126], ["O", 0.5668, 0.5573, 0.3422], ["O", 0.5061, 0.3399, 0.5754], ["La", 0.8842, 0.2227, 0.7207], ["La", 0.8552, 0.7688, 0.802], ["Al", 0.8969, 0.9638, 0.9989], ["O", 0.6993, 0.639, 0.0763], ["La", 0.2455, 0.1346, 0.8957], ["O", 0.1391, 0.2536, 0.051], ["O", 0.1622, 0.0844, 0.5458], ["La", 0.947, 0.2909, 0.0604]]}, "run_times": ["r²SCAN and HSE06 on the channel's crystal in our DFT code (8 atoms): 44 s on 16 vCPUs (Intel Xeon).", "melt, quench and vibrations of the glass with PET-MAD, 6 runs (100 atoms): 1,392 to 1,941 s each on 4 vCPUs (AMD EPYC).", "r²SCAN relaxation of the glass in our DFT code, 6 runs (100 atoms): 110 to 1,092 s each on 16 vCPUs (AMD EPYC, Intel Xeon).", "levels of the glass in our DFT code, once with HSE06 and twice with dielectric-dependent PBE0, 6 runs (100 atoms): 223 to 820 s each on 16 vCPUs (AMD EPYC, Intel Xeon).", "melt and quench of the insulator on the channel with PET-MAD, 10 runs (229 atoms): 606 to 1,008 s each on 16 vCPUs (AMD EPYC, Intel Xeon).", "r²SCAN relaxation of the stack in our DFT code, 10 runs (229 atoms): 385 to 1,187 s each on 16 vCPUs (Intel Xeon)."]}